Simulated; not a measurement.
{"material": "amorphous Si₅₇Sr₃₅Al₈ oxynitride with 36% N", "nominal_atomic_percent": {"Al": 3.38, "N": 20.77, "O": 36.93, "Si": 24.11, "Sr": 14.8}, "how_its_cells_were_made": "The learned potential PET-MAD-S 1.6 cooled 6 melts of about 101 atoms (starting temperature 3800 to 4300 K) at 83 to 94 K/ps, with its pressure corrected to DFT's, to 45% of their starting temperature, and then to 300 K in a few ps. VASP, in r²SCAN+rVV10 without spin, then relaxed each glass's atoms and volume at 0 K. Springs kept the hot anions from pairing. So fast a quench leaves more disorder than a real glass has, and the composition may really crystallise or unmix.", "cells": 6, "density": {"method": "The volume that VASP's r²SCAN+rVV10 gave after the learned potential's quench.", "known_error": "It was 4% from the measured density (root mean square) in 45 oxide glasses and dense films.", "g_per_cm3": 3.48}, "thermal_conductivity": {"method": "Calculated by the harmonic theory of Allen and Feldman, in r²SCAN+rVV10 without spin, by our plane-wave PAW DFT code. That relaxed each cell's atoms again at its volume, to 0.003 eV/Å, and found its force constants by perturbation theory, at 500 eV and Γ. They were interpolated to 4×4×4 wavevectors, with the long-ranged forces of the Born charges. A mode's diffusivity sums its couplings to the others by the heat flux, and we gave that sum's delta function a Gaussian's standard deviation of 1.3 to 1.4 meV, which is four spacings of the lower half of the modes. The modes have Bose–Einstein statistics, and the structure is frozen at every temperature. Anharmonicity, the long free paths of sound waves, any electrons' heat and a film's interfaces are left out.", "known_error": "It usually reads low, and it failed its check on films. For about 55 bulk oxide glasses at room temperature, it gave a median 0.8 of the measured value, and 0.65 to 1.1 for eight in ten. About a quarter of those were measured as diffusivities, which we multiplied by our own heat capacities. For 19 oxide and nitride films the median was 0.8 too, but that range was 0.5 to 1.6, and it predicted the changes between one laboratory's films no better than assuming none. In–Zn and In–Ga–Zn oxides read 0.45 to 0.75, and no oxide of Hf or Zr could be checked. Other temperatures are nearly unchecked, and the cold values can be much lower still, as Si₃N₄'s was at 100 K.", "numerical_tests": "In tests on three to fourteen oxide cells each, other k-points, a higher cutoff or HSE06 moved the value at 300 K by under 2%. Twice the atoms moved Al₂O₃'s by 2%, and SiO₂'s by −1 ± 8%. VASP's force constants, with our own sum, agreed within 3% in two cells.", "at_300_k_w_per_m_k": 0.682, "its_standard_error_over_the_cells": 0.02, "by_cell_at_300_k_w_per_m_k": {"1": 0.684, "2": 0.728, "3": 0.687, "4": 0.612, "5": 0.67, "6": 0.711}, "thermal_diffusivity_at_300_k_mm2_per_s": 0.352, "by_temperature_w_per_m_k": {"100 K": 0.357, "150 K": 0.482, "200 K": 0.57, "250 K": 0.634, "300 K": 0.682, "400 K": 0.747, "500 K": 0.787, "600 K": 0.813}}, "minimum_thermal_conductivity": {"method": "Cahill and Pohl's formula, for comparison, with the speeds of sound from Voigt's averages of VASP's r²SCAN+rVV10 elastic constants. For those a learned potential proposed how the ions follow a strain.", "known_error": "For about 75 oxides and nitrides, the value at 300 K was a median 1.0 times the measured one, and 0.7 to 1.6 for eight in ten. Such cells' Young's moduli average about a fifth under the measured ones, so the speeds are probably a tenth low.", "longitudinal_and_transverse_speeds_km_per_s": [5.82, 3.21], "at_300_k_w_per_m_k": 1.0, "at_high_temperature_w_per_m_k": 1.2}, "thermodynamics": {"method": "Our harmonic sums over the same r²SCAN+rVV10 modes of our DFT code, at constant volume.", "known_error": "They weren't checked against measurements. They leave out anharmonicity, expansion, the glass transition and the configurational entropy.", "heat_capacity_j_per_g_k": {"100 K": 0.225, "150 K": 0.334, "200 K": 0.423, "250 K": 0.497, "300 K": 0.556, "400 K": 0.643, "500 K": 0.699, "600 K": 0.736}, "vibrational_entropy_at_300_k_j_per_k_and_mole_of_atoms": 17.0, "zero_point_energy_mev_per_atom": 88.6}, "vibrations": {"method": "Our sums over the same harmonic r²SCAN+rVV10 modes and Allen–Feldman diffusivities of our DFT code, with the cells pooled. A participation ratio is 1 where all atoms share a mode's energy equally.", "known_error": "They weren't checked against measurements. In four cells of various glasses, VASP's wavenumbers agreed within about 5 cm⁻¹ (root mean square). So small a cell describes the lowest band poorly, and overstates a localised mode's participation ratio.", "columns": ["per cent of the modes", "their mean diffusivity in mm²/s", "per cent of the conductivity at 300 K", "their mean participation ratio at Γ", "per cent of the infrared intensity at Γ, by the Born charges of every cell"], "by_wavenumber_per_cm": {"0 to 100": [8.4, 0.59, 21.2, 0.16, 1.1], "100 to 200": [15.7, 0.445, 29.0, 0.3, 4.0], "200 to 300": [12.8, 0.351, 17.3, 0.43, 3.5], "300 to 400": [11.9, 0.307, 12.5, 0.39, 4.2], "400 to 500": [11.3, 0.29, 9.8, 0.39, 8.9], "500 to 600": [7.1, 0.197, 3.5, 0.3, 5.9], "600 to 700": [6.0, 0.165, 2.0, 0.24, 6.1], "700 to 800": [5.8, 0.134, 1.3, 0.21, 10.0], "800 to 900": [6.2, 0.151, 1.2, 0.16, 19.0], "900 to 1000": [6.9, 0.177, 1.2, 0.15, 19.7], "1000 to 1100": [5.3, 0.206, 0.8, 0.13, 12.0], "1100 to 1200": [2.2, 0.122, 0.2, 0.05, 4.7], "1200 to 1300": [0.2, 0.029, 0.0, 0.03, 0.6], "1300 to 1400": [0.1, 0.016, 0.0, 0.02, 0.2]}}, "dielectric_response": {"method": "Perturbation theory in r²SCAN+rVV10 by our DFT code, on a shifted 2×2×2 mesh, with the ions' part from the harmonic modes at Γ. One soft mode can dominate that part in a cell, so these are medians over every cell.", "known_error": "These weren't themselves checked against measurements. In 356 oxide cells both constants were a median 2% above those of a method in VASP, whose static constant erred by about 25% against measured oxides. That one was 1.6 to 1.8 times too high for five of nine films with much La or Zr, and only 0.4 to 0.6 of the four highest measured constants, those of Nb₂O₅, SrTa₂O₆, LaLuO₃ and a bismuth borate.", "electronic_dielectric_constant": 3.11, "static_dielectric_constant": 9.85, "mean_born_charges_e": {"Al": 2.58, "N": -2.22, "O": -1.92, "Si": 2.99, "Sr": 2.46}}, "run_times": ["r²SCAN+rVV10 relaxation, perturbation theory with a field and Allen–Feldman sums in our DFT code, 6 runs (97 to 104 atoms): 373 to 496 s each on 16 vCPUs (AMD EPYC)."]}